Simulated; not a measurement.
{"series": "recombinative desorption, as the site changes (reaction: Cl* + H* → HCl(g); crystal: Si; face: (001)-2×1; cover of the other sites: none; top layers: with its top three layers of Ge)", "what_changes": "the site", "about": "These values are gathered from the members' own records, and the series may have further members that aren't given here. A pair of members is compared in the methods that have both. The methods disagree on it if two put it in opposite orders, each by more than any stated margin, and it's otherwise too close to tell if one is within that margin. Signs are counted likewise. A percentage is null where the mean size is within the margin. Agreement between methods doesn't show that they're right.", "quantities": [{"quantity": "the barrier from the lowest earlier minimum on the surface to the saddle, in eV", "methods_and_checks": ["Plane-wave PAW DFT on slabs in the DFT code, with no zero-point terms. A learned potential proposed the structures, r²SCAN+rVV10 converged them, and any other method is a single point on those. This sort of step missed our check against measurements. Against 6 measured barriers to the desorption of H₂ from Si, Ge and diamond, and of HCl and HBr from Ge, with zero-point terms added and the lowest of our mechanisms for each, r²SCAN+rVV10 was off by 0.33 eV on average (15% of their mean size), and too high in 4. On the same structures the error was 0.34 eV (15%) in HSE06-D3(BJ), 0.43 eV (19%) in rev-vdW-DF2, 0.49 eV (21%) in RPBE. Of 8 differences over 0.3 eV between those cases, r²SCAN+rVV10 had the right sign in 8, and was off by 0.63 eV (39%) on average. Most of the references rest on desorption peaks with an assumed prefactor, and are uncertain by about 15%. The largest misses, on diamond, are each for one mechanism. RPBE has no dispersion term, so can put a state that dispersion binds, as it does a large adsorbed molecule, far too high. The methods' agreement is therefore also counted without it."], "members": [{"member": "at neighbouring atoms of two dimers in one row (Ge–Cl and Ge–H)", "note": "Its own record lists a doubt.", "r²SCAN+rVV10": 1.27, "HSE06-D3(BJ)": 1.24, "rev-vdW-DF2": 1.05, "RPBE": 1.06}, {"member": "at the two atoms of one dimer (Ge–Cl and Ge–H)", "r²SCAN+rVV10": 1.65, "HSE06-D3(BJ)": 1.66, "rev-vdW-DF2": 1.41, "RPBE": 1.44}], "agreement": {"margin": 0.03, "all methods but RPBE": {"on_each_member's_sign": {"agree": 2, "disagree": 0}, "on_each_pair's_order": {"agree": 1, "disagree": 0}}, "all methods": {"on_each_member's_sign": {"agree": 2, "disagree": 0}, "on_each_pair's_order": {"agree": 1, "disagree": 0}}, "HSE06-D3(BJ) against r²SCAN+rVV10": {"on_each_member's_sign": {"agree": 2, "disagree": 0}, "on_each_pair's_order": {"agree": 1, "disagree": 0}, "mean_difference": -0.01, "mean_absolute_difference_as_percent_of_the_mean_size": 1.4, "mean_absolute_difference_in_changes_between_members_as_percent_of_their_mean_size": 10.5}, "rev-vdW-DF2 against r²SCAN+rVV10": {"on_each_member's_sign": {"agree": 2, "disagree": 0}, "on_each_pair's_order": {"agree": 1, "disagree": 0}, "mean_difference": -0.23, "mean_absolute_difference_as_percent_of_the_mean_size": 15.8, "mean_absolute_difference_in_changes_between_members_as_percent_of_their_mean_size": 5.3}, "RPBE against r²SCAN+rVV10": {"on_each_member's_sign": {"agree": 2, "disagree": 0}, "on_each_pair's_order": {"agree": 1, "disagree": 0}, "mean_difference": -0.21, "mean_absolute_difference_as_percent_of_the_mean_size": 14.4, "mean_absolute_difference_in_changes_between_members_as_percent_of_their_mean_size": 0.0}}}, {"quantity": "the largest rise on the whole way from the reactants to the products, any desorption included, in eV", "methods_and_checks": ["Plane-wave PAW DFT on slabs in the DFT code, with no zero-point terms. A learned potential proposed the structures, r²SCAN+rVV10 converged them, and any other method is a single point on those. This sort of step missed our check against measurements. Against 6 measured barriers to the desorption of H₂ from Si, Ge and diamond, and of HCl and HBr from Ge, with zero-point terms added and the lowest of our mechanisms for each, r²SCAN+rVV10 was off by 0.33 eV on average (15% of their mean size), and too high in 4. On the same structures the error was 0.34 eV (15%) in HSE06-D3(BJ), 0.43 eV (19%) in rev-vdW-DF2, 0.49 eV (21%) in RPBE. Of 8 differences over 0.3 eV between those cases, r²SCAN+rVV10 had the right sign in 8, and was off by 0.63 eV (39%) on average. Most of the references rest on desorption peaks with an assumed prefactor, and are uncertain by about 15%. The largest misses, on diamond, are each for one mechanism. RPBE has no dispersion term, so can put a state that dispersion binds, as it does a large adsorbed molecule, far too high. The methods' agreement is therefore also counted without it."], "members": [{"member": "at neighbouring atoms of two dimers in one row (Ge–Cl and Ge–H)", "note": "Its own record lists a doubt.", "r²SCAN+rVV10": 1.71, "HSE06-D3(BJ)": 1.66, "rev-vdW-DF2": 1.39, "RPBE": 1.06}, {"member": "at the two atoms of one dimer (Ge–Cl and Ge–H)", "r²SCAN+rVV10": 1.91, "HSE06-D3(BJ)": 1.87, "rev-vdW-DF2": 1.56, "RPBE": 1.44}], "agreement": {"margin": 0.03, "all methods but RPBE": {"on_each_member's_sign": {"agree": 2, "disagree": 0}, "on_each_pair's_order": {"agree": 1, "disagree": 0}}, "all methods": {"on_each_member's_sign": {"agree": 2, "disagree": 0}, "on_each_pair's_order": {"agree": 1, "disagree": 0}}, "HSE06-D3(BJ) against r²SCAN+rVV10": {"on_each_member's_sign": {"agree": 2, "disagree": 0}, "on_each_pair's_order": {"agree": 1, "disagree": 0}, "mean_difference": -0.045, "mean_absolute_difference_as_percent_of_the_mean_size": 2.5, "mean_absolute_difference_in_changes_between_members_as_percent_of_their_mean_size": 5.0}, "rev-vdW-DF2 against r²SCAN+rVV10": {"on_each_member's_sign": {"agree": 2, "disagree": 0}, "on_each_pair's_order": {"agree": 1, "disagree": 0}, "mean_difference": -0.335, "mean_absolute_difference_as_percent_of_the_mean_size": 18.5, "mean_absolute_difference_in_changes_between_members_as_percent_of_their_mean_size": 15.0}, "RPBE against r²SCAN+rVV10": {"on_each_member's_sign": {"agree": 2, "disagree": 0}, "on_each_pair's_order": {"agree": 1, "disagree": 0}, "mean_difference": -0.56, "mean_absolute_difference_as_percent_of_the_mean_size": 30.9, "mean_absolute_difference_in_changes_between_members_as_percent_of_their_mean_size": 90.0}}}, {"quantity": "the reaction energy, in eV", "methods_and_checks": ["Plane-wave PAW DFT on slabs in the DFT code, with no zero-point terms. A learned potential proposed the structures, r²SCAN+rVV10 converged them, and any other method is a single point on those. This sort of step missed our check against measurements. Against 6 measured barriers to the desorption of H₂ from Si, Ge and diamond, and of HCl and HBr from Ge, with zero-point terms added and the lowest of our mechanisms for each, r²SCAN+rVV10 was off by 0.33 eV on average (15% of their mean size), and too high in 4. On the same structures the error was 0.34 eV (15%) in HSE06-D3(BJ), 0.43 eV (19%) in rev-vdW-DF2, 0.49 eV (21%) in RPBE. Of 8 differences over 0.3 eV between those cases, r²SCAN+rVV10 had the right sign in 8, and was off by 0.63 eV (39%) on average. Most of the references rest on desorption peaks with an assumed prefactor, and are uncertain by about 15%. The largest misses, on diamond, are each for one mechanism. RPBE has no dispersion term, so can put a state that dispersion binds, as it does a large adsorbed molecule, far too high. The methods' agreement is therefore also counted without it."], "members": [{"member": "at neighbouring atoms of two dimers in one row (Ge–Cl and Ge–H)", "note": "Its own record lists a doubt.", "r²SCAN+rVV10": 1.71, "HSE06-D3(BJ)": 1.66, "rev-vdW-DF2": 1.39, "RPBE": 1.03}, {"member": "at the two atoms of one dimer (Ge–Cl and Ge–H)", "r²SCAN+rVV10": 1.91, "HSE06-D3(BJ)": 1.87, "rev-vdW-DF2": 1.56, "RPBE": 1.22}], "agreement": {"margin": 0.03, "all methods but RPBE": {"on_each_member's_sign": {"agree": 2, "disagree": 0}, "on_each_pair's_order": {"agree": 1, "disagree": 0}}, "all methods": {"on_each_member's_sign": {"agree": 2, "disagree": 0}, "on_each_pair's_order": {"agree": 1, "disagree": 0}}, "HSE06-D3(BJ) against r²SCAN+rVV10": {"on_each_member's_sign": {"agree": 2, "disagree": 0}, "on_each_pair's_order": {"agree": 1, "disagree": 0}, "mean_difference": -0.045, "mean_absolute_difference_as_percent_of_the_mean_size": 2.5, "mean_absolute_difference_in_changes_between_members_as_percent_of_their_mean_size": 5.0}, "rev-vdW-DF2 against r²SCAN+rVV10": {"on_each_member's_sign": {"agree": 2, "disagree": 0}, "on_each_pair's_order": {"agree": 1, "disagree": 0}, "mean_difference": -0.335, "mean_absolute_difference_as_percent_of_the_mean_size": 18.5, "mean_absolute_difference_in_changes_between_members_as_percent_of_their_mean_size": 15.0}, "RPBE against r²SCAN+rVV10": {"on_each_member's_sign": {"agree": 2, "disagree": 0}, "on_each_pair's_order": {"agree": 1, "disagree": 0}, "mean_difference": -0.685, "mean_absolute_difference_as_percent_of_the_mean_size": 37.8, "mean_absolute_difference_in_changes_between_members_as_percent_of_their_mean_size": 5.0}}}]}